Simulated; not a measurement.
{"formula": "MgAg4Ga3", "space_group": "C2/m", "property": "orbital make-up of the electronic states", "method": {"name": "r²SCAN, with Löwdin's projections of the states", "program": "our DFT code", "known_error": "In our tests on 61 crystals, our DFT code and VASP agreed within 0.05 eV on a centre and 1 point on a share nine times in ten, but another choice of orbitals often changes a share by 10 to 60% of itself, and typically moves a centre by 0.1 eV, or by 0.3 for an early metal's d and 0.7 for a metal's p."}, "notes": ["Our DFT code projects the states on free atoms' orbitals, made orthogonal by Löwdin's method, and our own script averages over energy, so counts and shares are approximate.", "A shell's centre is the mean energy of the middle 80% of its filled states, over all its element's atoms, and its marks are the means around their 10% and 90% points. Its count includes its share of the bonds, so a formally empty shell has one too.", "Energies are from the Fermi level, and states are counted down to −12 eV, or −17 for Ga 4s and Ga 4p. A shell may have gaps between its marks, so its centre is a mean and needn't be a level. Weight in a distant band can pull a mark far out, and the centre too.", "Densities of states are of both spins, and are converged to about 5%, except beside narrow peaks and in dips. Those at the Fermi level are averaged over about 0.1 eV, so beside a steep edge they take in its tail.", "The rest of the states lies in shells that aren't named, such as most elements' outer s, or in no orbital, as between the atoms. Most metals' empty p shells aren't projected on, so their neighbours' counts and shares take in part of that weight."], "values": {"filled_shells": {"Ag 4d": {"electrons_per_atom": 9.8, "centre_eV": -5.3, "lower_mark_eV": -6.4, "upper_mark_eV": -4.1}, "Ga 4s": {"electrons_per_atom": 1.4, "centre_eV": -6.08, "lower_mark_eV": -9.5, "upper_mark_eV": -1.3}, "Ga 4p": {"electrons_per_atom": 2.4, "centre_eV": -3.6, "lower_mark_eV": -7.8, "upper_mark_eV": -0.6}}, "states_at_the_fermi_level_per_eV_per_atom": 0.29, "mean_states_per_eV_per_atom_in_ranges_from_the_fermi_level": {"−1.5 to 0 eV": 0.32, "−0.3 to 0 eV": 0.31, "0 to 0.3 eV": 0.29, "0 to 1.5 eV": 0.29}, "shares_at_the_fermi_level_percent": {"Ga 4p": 50, "Ga 4s": 13, "Ag 4d": 9, "the rest": 28}, "states_at_the_fermi_level_per_eV_per_atom_of_its_element": {"Ag 4d": 0.052, "Ga 4s": 0.1, "Ga 4p": 0.38}}, "structure": {"cell": {"a": 18.782, "b": 3.042, "c": 5.018, "beta": 105.35}, "sites": [["Mg", "2a", 0, 0, 0], ["Ag", "4i", 0.1269, 0, 0.4536], ["Ag", "4i", 0.374, 0, 0.0495], ["Ga", "2d", 0, 0.5, 0.5], ["Ga", "4i", 0.2488, 0, 0.2476]], "relaxed_in": "r²SCAN", "starting_structure": "a calculated one from the Alexandria database"}, "ground_state": {"method": "r²SCAN", "program": "our DFT code", "energy_above_hull_meV_per_atom": 58, "magnetic_order": "none"}, "notes_on_the_results": {"notes": ["Within 1.5 eV of the Fermi level the density of states, per eV and atom and averaged over about 0.1 eV, is highest (0.33) at −0.75 eV. Within 1.5 eV of the Fermi level it is lowest (0.27) at the upper end of that range."]}, "run_times": {"this_property": ["Our DFT code, r²SCAN single point with density of states (8 atoms, 1,152 k-points, 6,776-point k-mesh for the density of states): 74 s on 16 vCPUs (AMD EPYC)."]}}